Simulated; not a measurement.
{"formula": "Ca2Pd3Ge", "space_group": "R-3m", "property": "core-level binding energy in X-ray photoemission", "of": {"line": "Ca 2p3/2"}, "method": {"name": "HSE06 without the valence electrons' spin–orbit coupling, with a core electron lifted to the Fermi level on one atom in a supercell of 48 atoms, and the valence electrons relaxed (ΔSCF)", "program": "dft", "known_error": "In our tests without moments, this calculation in HSE06 missed 25 measured lines of B to Ti by 0.45 eV on average, mostly on the low side."}, "notes": ["The energies are the calculation's own, with no measured line to set their scale. In the supercell, the DFT code's search for a lower state of the electrons was off. Satellites, vibrations and surfaces are left out."], "structure": {"cell": {"a": 5.614, "c": 12.318}, "sites": [["Ca", "6c", 0, 0, 0.3716], ["Pd", "9d", 0.5, 0, 0.5], ["Ge", "3a", 0, 0, 0]], "relaxed_in": "r²SCAN", "starting_structure": "a calculated one from the Materials Project"}, "values": {"binding_energy_from_the_fermi_level_eV": 345.28, "counted_from": "the Fermi level"}, "ground_state": {"method": "r²SCAN", "program": "dft", "energy_above_hull_meV_per_atom": 0, "magnetic_order": "none"}, "notes_on_the_results": {"notes": ["The same calculation in plain r²SCAN gives 347.63 eV. Part of that difference is the core's own, and alike in all of the element's crystals."]}, "run_times": {"this_property": ["HSE06 single point (6 atoms, 6×6×6 k-mesh): 37 s on 16 vCPUs (AMD EPYC).", "HSE06 ΔSCF core-level binding energy from a ground state and a spin-polarised core-hole run (48 atoms, 3×3×3 k-mesh): 31 min on 32 vCPUs (AMD EPYC).", "r²SCAN single point (6 atoms, 6×6×6 k-mesh): 7 s on 4 vCPUs (AMD EPYC).", "r²SCAN ΔSCF core-level binding energy from a ground state and a spin-polarised core-hole run (48 atoms, 3×3×3 k-mesh): 2.2 min on 16 vCPUs (AMD EPYC).", "Together these used 17 vCPU-hours."]}}